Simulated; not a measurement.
{"formula": "Sr2SmSbO6", "space_group": "P2_1/c", "property": "lattice thermal conductivity", "of": {"temperature_K": 300}, "method": {"name": "the phonons' Boltzmann equation with three-phonon, four-phonon and isotope scattering, and wave-like tunnelling between branches, on forces from r²SCAN", "program": "Our DFT code, phono3py 4.13 and FourPhonon 1.3, with our own scripts for the force constants", "known_error": "In our test of r²SCAN near 300 K on 44 crystals that are bonded in three dimensions, it lay typically 13% above single crystals' measured values and 50% above polycrystals', and one in ten was off by a factor of 2."}, "notes": ["The crystal is taken as perfectly ordered, and any mixing of its elements on one kind of site, as in a solid solution, would usually lower the conductivity, and greatly if their masses differ widely.", "The conductivity is a mean over directions, for the perfect lattice as it is at 0 K, whether or not that survives to this temperature.", "The force constants were fitted to the forces in 70 randomly displaced supercells, with Born charges found by perturbation theory in our DFT code with r²SCAN.", "The strongest bonds set the cubic forces' share, which says little of a loosely held atom.", "The carriers' medians are weighted by the heat that each mode carries, and that of the free path needn't be the product of the other two. These medians follow whichever modes still carry the heat, so more scattering can raise them.", "Branches are counted from the lowest at each wavevector.", "The phonons' mesh has 315 wavevectors, and a listed mode's share of the heat is that of all its equivalent wavevectors together. The modes nearest Γ also stand for the longer waves that the mesh misses, so their shares, and those of the lowest frequencies, depend on the mesh.", "Tunnelling between branches is in the conductivity, and is left out of the shares of the heat and of the medians.", "The 4f levels of Sm, which scatter phonons and hold heat in a real crystal, are left out.", "Wavevectors q are in the reciprocal axes of the conventional cell.", "Our tests of these vibrations against measurement had no crystal with a partly filled 4f shell in the core.", "The values leave out spin–orbit coupling.", "The remaining notes are on the crystal's structure and ground state.", "Sm is calculated as trivalent, with its 4f electrons held in the core, so their moment and levels are left out. Its PAW file is pslibrary's, regenerated with an added f projector that was set by agreement with VASP.", "Sm's empty 4f level may really lie below the conduction band, and narrow the gap.", "The gap in r²SCAN is usually too narrow, unless a real 4f level lies inside it.", "The ground state's values with spin–orbit coupling are our DFT code's without it, plus the changes that VASP finds in r²SCAN, since our DFT code can't add it with our PAW files that hold 4f electrons in the core."], "caution": "The crystal's structure or ground state is in some doubt; see the notes after the results.", "values": {"conductivity_W_per_m_K": 2.9, "conductivity_by_axis_W_per_m_K": {"a": 2.9, "b": 2.9, "c": 2.8}, "principal_conductivities_W_per_m_K": [2.7, 2.9, 3.2], "isotopically_pure_conductivity_W_per_m_K": 2.9, "conductivity_in_100_nm_grains_W_per_m_K": 2.2, "conductivity_by_axis_within_one_100_nm_grain_W_per_m_K": {"a": 2.2, "b": 2.2, "c": 2.1}, "frequency_below_which_heat_is_carried_in_100_nm_grains_cm-1": {"50%": 68, "90%": 218}, "percent_of_heat_by_the_lowest_three_branches_in_100_nm_grains": 58, "lattice_thermal_diffusivity_mm2_per_s": 1.3, "isochoric_heat_capacity_MJ_per_m3_K": 2.33, "heat_carriers": {"median_free_path_nm": 25, "median_speed_km_per_s": 2.9, "median_lifetime_ps": 7.6, "percent_of_heat_capacity_that_carries_half_the_heat": 0.47}, "frequency_below_which_heat_is_carried_cm-1": {"50%": 56, "90%": 179}, "percent_of_heat_by_frequency_cm-1": {"0 to 50": 42, "50 to 100": 32, "100 to 150": 12, "150 to 200": 6, "200 to 250": 2, "250 to 300": 1, "300 to 350": 1, "350 to 400": 1, "over 400": 4}, "percent_of_heat_by_branch": {"1": 22, "2": 21, "3": 25, "4": 2, "5": 2, "6": 1, "7 to 60": 27}, "modes_that_carry_the_most_heat": [{"branch": 3, "at": "q = (1/9, 0, 0)", "equivalent_wavevectors": 2, "frequency_cm-1": 45, "speed_km_per_s": 5.5, "lifetime_ps": 23, "percent_of_heat": 4.4}, {"branch": 3, "at": "q = (0, 0, 1/5)", "equivalent_wavevectors": 2, "frequency_cm-1": 51, "speed_km_per_s": 6.1, "lifetime_ps": 15, "percent_of_heat": 3.6}, {"branch": 3, "at": "q = (1/9, 1/7, −1/5)", "equivalent_wavevectors": 4, "frequency_cm-1": 65, "speed_km_per_s": 5.5, "lifetime_ps": 8.9, "percent_of_heat": 3.1}, {"branch": 3, "at": "q = (0, 1/7, 1/5)", "equivalent_wavevectors": 4, "frequency_cm-1": 68, "speed_km_per_s": 5.6, "lifetime_ps": 8.7, "percent_of_heat": 3.1}, {"branch": 3, "at": "q = (1/9, 0, −1/5)", "equivalent_wavevectors": 2, "frequency_cm-1": 43, "speed_km_per_s": 5.7, "lifetime_ps": 15, "percent_of_heat": 3.0}, {"branch": 3, "at": "q = (0, 1/7, 0)", "equivalent_wavevectors": 2, "frequency_cm-1": 47, "speed_km_per_s": 5.6, "lifetime_ps": 13, "percent_of_heat": 3.0}, {"branch": 3, "at": "q = (1/9, 1/7, 0)", "equivalent_wavevectors": 4, "frequency_cm-1": 69, "speed_km_per_s": 5.7, "lifetime_ps": 7.5, "percent_of_heat": 2.8}, {"branch": 2, "at": "q = (0, 1/7, 0)", "equivalent_wavevectors": 2, "frequency_cm-1": 30, "speed_km_per_s": 3.6, "lifetime_ps": 28, "percent_of_heat": 2.6}], "heat_capacity_weighted_anharmonic_linewidth_percent_of_frequency": 2.8, "cubic_forces_at_classical_thermal_displacements_percent_of_harmonic": 14, "four_phonon_percent_of_heat_carrying_phonons_scattering": 10, "tunnelling_percent_of_conductivity": 14}, "structure": {"cell": {"a": 5.859, "b": 5.948, "c": 10.159, "beta": 124.89}, "sites": [["Sr", "4e", 0.2602, 0.0388, 0.7503], ["Sm", "2a", 0, 0, 0], ["Sb", "2d", 0.5, 0, 0.5], ["O", "4e", 0.1845, 0.0268, 0.2691], ["O", "4e", 0.2714, 0.6933, 0.0429], ["O", "4e", 0.3582, 0.2276, 0.0473]], "relaxed_in": "r²SCAN", "starting_structure": "a calculated one from the Materials Project"}, "ground_state": {"method": "r²SCAN", "program": "our DFT code", "energy_above_hull_meV_per_atom": 0, "magnetic_order_without_4f_moments": "none"}, "notes_on_the_results": {"notes": ["The direction of the lowest principal value lies 25° from c.", "The conductivity would be 10% higher without four-phonon scattering, and unchanged in the relaxation-time approximation.", "Our own correction for the longest sound waves, which phono3py's mesh samples poorly, gives 16% of the conductivity.", "The grains' walls are taken to scatter every phonon. The conductivity in grains includes 0.41 W/(m K) of tunnelling, which was calculated again with the walls' scattering added to the modes' widths. The values by axis within one grain include tunnelling.", "Tunnelling isn't calculated again for the mean values without four-phonon scattering and with one isotope of each element, but is held at 0.41 W/(m K).", "By the fitted force constants, the lowest optical mode at Γ is 85 cm⁻¹, with 38% of its kinetic energy on Sr, 37% on Sm, 13% on O and 12% on Sb; and the lowest mode of the waves that double the cell, at q = (0, 0, 1/2), is 57 cm⁻¹, moving the atoms mostly along a, with 34% of its kinetic energy on Sr, 32% on Sm, 17% on Sb and 17% on O. A mode can be low because its atoms are heavy, so these shares needn't show which atom is held most loosely.", "A separate calculation of its harmonic spectrum, by frozen waves, found no imaginary mode at its own wavevectors.", "The remaining notes are on the crystal's structure and ground state.", "Learned potentials relaxed some other structures of this formula and put them higher, and DFT didn't calculate them, so one may still be lower."]}, "run_times": {"this_property": ["Drawing of randomly displaced supercells: 2 s on 4 vCPUs (Intel Xeon).", "Our DFT code, r²SCAN single point, 60 runs: from 8 s (60 atoms, 6 k-points) to 32 s (100 atoms, 2×2×2 k-mesh) on 16 vCPUs (AMD EPYC), summing to 14 min.", "Our DFT code, r²SCAN single point, 14 runs: from 16 s (60 atoms, 4 k-points) to 29 s (80 atoms, 2 k-points) on 4 vCPUs (AMD EPYC), summing to 6.1 min.", "Our DFT code, r²SCAN DFPT permittivity and Born charges with their ground state (20 atoms, 36 k-points, 144-point k-mesh for the field's response in a reduced basis): 8.5 min on 4 vCPUs (AMD EPYC).", "phono3py and FourPhonon, phonon Boltzmann transport with three-phonon scattering and randomly sampled four-phonon processes, after a fit of force constants to given forces (20 atoms, 315 three-phonon q-points): 5.1 min on 16 vCPUs (Intel Xeon).", "Together these used 6.0 vCPU-hours."]}}